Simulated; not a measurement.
{"formula": "C12H25Cl3CuN4", "space_group": "R3", "property": "refractive index and optical absorption", "method": {"name": "r²SCAN+rVV10 by independent particles, moved to HSE06's gap, without excitons, local fields, phonons or spin–orbit coupling", "program": "dft", "known_error": "We have no test on magnets, and in our tests on 54 other crystals with direct gaps over 1.2 eV, it missed the refractive index measured below the gap by 3% on average."}, "notes": ["The onsets share the error of HSE06's gap. In our tests on 44 magnetic insulators of 3d metals, HSE06 missed the measured gap, mostly an edge of absorption, by 0.7 eV on average, and was usually too wide.", "Coordinates of k are in the reciprocal axes of the conventional cell.", "The remaining notes are on the crystal's structure and ground state.", "r²SCAN binds monovalent Cu in halides too weakly against divalent Cu and the metal, by 0.3 to 0.5 eV for each Cu atom in our tests against measurement. So it makes the real CuCl, CuBr and CuI unstable, and halides with less Cu too stable.", "Without a U, the gap in r²SCAN+rVV10 of a compound with moments on an open d shell can be several times too narrow.", "r²SCAN+rVV10 can choose the wrong magnetic order, or give one to a crystal that really has none."], "caution": "Some of these results are doubtful; see the notes after them.", "values": {"refractive_index_at_long_wavelengths": 1.68, "electronic_permittivity": 2.83, "refractive_index_at_589_nm": 1.71, "refractive_index_at_589_nm_by_polarisation": {"across c": 1.69, "along c": 1.76}, "birefringence_at_long_wavelengths": 0.054, "birefringence_at_589_nm": 0.077, "abbe_number": 26, "onset_of_direct_absorption_at_1_per_μm_eV": 3.31, "onset_above_band_gap_eV": 0.3, "onset_of_direct_absorption_at_10_per_μm_eV": 3.35, "direct_absorption_at_589_nm_per_μm": 0, "efficiency_of_an_ideal_solar_cell_0.5_μm_thick_by_direct_absorption_percent": 1.3}, "structure": {"cell": {"a": 10.493, "c": 11.993}, "sites": [["N", "3a", 0, 0, 0], ["N", "3a", 0, 0, 0.2121], ["N", "3a", 0, 0, 0.4334], ["N", "3a", 0, 0, 0.6477], ["H", "3a", 0, 0, 0.3051], ["H", "9b", 0.039, 0.8219, 0.4348], ["H", "9b", 0.1013, 0.8748, 0.6217], ["H", "9b", 0.088, 0.8593, 0], ["H", "9b", 0.075, 0.2231, 0.1901], ["H", "9b", 0.1551, 0.7055, 0.8801], ["H", "9b", 0.1957, 0.7582, 0.3138], ["H", "9b", 0.2109, 0.7711, 0.6934], ["H", "9b", 0.1858, 0.4442, 0.1229], ["Cu", "3a", 0, 0, 0.8227], ["C", "9b", 0.0025, 0.8689, 0.0442], ["C", "9b", 0.0329, 0.886, 0.1702], ["C", "9b", 0.1347, 0.1301, 0.6033], ["C", "9b", 0.145, 0.1124, 0.4765], ["Cl", "9b", 0.003, 0.2271, 0.8246]], "relaxed_in": "r²SCAN+rVV10", "starting_structure": "a measured one from the Crystallography Open Database"}, "ground_state": {"method": "r²SCAN+rVV10", "program": "dft", "energy_above_hull_meV_per_atom": 179, "magnetic_order": "ferromagnetic", "kind_of_order_is_decided_in_this_method": false}, "notes_on_the_results": {"notes": ["Every transition is moved up by 1.82 eV, which makes the least direct gap 3.31 eV, as in HSE06. The band gap in HSE06 is 3.01 eV, and without a phonon or the flip of a spin nothing is absorbed between the two.", "The transition across r²SCAN+rVV10's least direct gap, at a point near k = (0, 0, 1.11), is weak: its Kane energy 2|p|²/m is 0.09 eV, as a mean over polarisations (0.13 across c and 0.00 along c). That is summed over the 2 transitions within about 0.03 eV of the lowest. No transition at that point up to 3.0 eV higher has a mean Kane energy of 1 eV. But absorption is strong just above that gap, so the transition across the least direct gap doesn't describe the edge.", "The polarisations' onsets lie close together: their spread, from where one reaches 1 per μm to where all do, is 0.01 eV.", "Up to 10 eV, the mean ε₂, smoothed by 0.1 eV, has 5 peaks, of which the lowest in energy and the most prominent are 1.1 at 3.8 eV, 0.30 at 4.5 eV, 0.36 at 5.1 eV and 0.96 at 5.7 eV.", "Sunlight (AM1.5G) offers 1.8 mA/cm² above the band gap of 3.01 eV, of which a film 500 nm thick on a mirror, with no reflection at its front, absorbs 0.5 by direct transitions. With only the radiative loss of a perfect absorber with that gap, a film's efficiency would be 1.3%. That is as uncertain as the absorption near the edge.", "The shift exceeds the gap that it corrects, so the strength of the absorption near the edge is uncertain. Where that absorption is strong, the index is uncertain too, even at long wavelengths. In a magnet one shift for all transitions is crude, and those within an ion's own shell, which colour many such crystals, are missing.", "The remaining notes are on the crystal's structure and ground state.", "The magnetic order is undecided, since the lowest states are too close to rank with confidence. The spins lie 7.3 Å or more apart and hardly couple, so they would be paramagnetic at all but the lowest temperatures.", "The gap depends on the order: in r²SCAN+rVV10 and on the same k-points, another state, with opposed spins and no net moment, has a gap that is 0.06 eV wider."]}, "run_times": {"this_property": ["HSE06 single point with band energies (45 atoms, 3×3×3 k-mesh, bands at 5 k-points, spin-polarised): 82 s on 16 vCPUs (AMD EPYC).", "r²SCAN+rVV10 single point with independent-particle optics (45 atoms, 128 k-points, 167 bands, k·p interpolation between the k-points, spin-polarised): 77 s on 16 vCPUs (AMD EPYC).", "r²SCAN+rVV10 single point with independent-particle optics (45 atoms, 128 k-points, 1 k-point for the optics, 53 empty bands, spin-polarised): 57 s on 16 vCPUs (AMD EPYC).", "Together these used 58 vCPU-minutes."]}}